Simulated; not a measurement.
{"formula": "Pb2(SO4)F2", "space_group": "C2/c", "property": "elastic stiffness", "method": {"name": "r²SCAN, from the stresses under strains of about 1% with the atoms relaxed, at 0 K", "program": "dft", "known_error": "In our tests of r²SCAN on semiconductors and insulators without moments, the bulk modulus was typically 6% from the measured one (167 crystals), and the shear modulus 4%, mostly too high (57)."}, "notes": ["The constants are the independent ones, in Voigt's notation, with x along a and y in the plane of a and b.", "The first three moduli are a polycrystal's, as Hill's means of Reuss's and Voigt's bounds, and they give the sound speeds and the Debye temperature. The hydrostatic bulk modulus is a single crystal's, in the limit of zero pressure. The minimum conductivity is Cahill's estimate of what vibrations alone would carry in the same solid fully disordered, at high temperature, and isn't the crystal's.", "An elastically stable crystal can still have unstable vibrations.", "The values leave out spin–orbit coupling.", "The remaining notes are on the crystal's structure and ground state.", "The gap in r²SCAN is typically 20 to 30% too narrow, by our tests.", "With spin–orbit coupling a gap in r²SCAN is usually too narrow, so it needn't be nearer the real one than the gap without."], "structure": {"cell": {"a": 14.317, "b": 4.434, "c": 8.643, "beta": 107.91}, "sites": [["Pb", "8f", 0.155, -0.0118, 0.0765], ["S", "4e", 0, 0.5463, 0.25], ["O", "8f", -0.0054, 0.2562, 0.6077], ["O", "8f", 0.0899, 0.3609, 0.2874], ["F", "8f", 0.2471, 0.4677, 0.1209]], "relaxed_in": "r²SCAN", "starting_structure": "a measured one from the Crystallography Open Database"}, "values": {"bulk_modulus_GPa": 72.5, "shear_modulus_GPa": 19.4, "young_modulus_GPa": 53.5, "poisson_ratio": 0.38, "elastically_stable": true, "elastic_constants_GPa": {"C11": 95.0, "C12": 64.5, "C13": 58.7, "C22": 102, "C23": 52.2, "C33": 105, "C44": 24.8, "C55": 18.9, "C66": 16.6, "C15": -8.9, "C25": 3.9, "C35": -0.1, "C46": 0.8}, "density_g_per_cm3": 6.98, "hydrostatic_bulk_modulus_GPa": 72.4, "bulk_modulus_bounds_GPa": [72.4, 72.5], "shear_modulus_bounds_GPa": [18.3, 20.5], "universal_anisotropy_index": 0.59, "bulk_over_shear_modulus": 3.73, "young_moduli_along_x_y_z_GPa": [39.6, 51.0, 65.8], "linear_compressibilities_along_x_y_z_per_TPa": [4.86, 4.32, 4.65], "longitudinal_sound_speed_km_per_s": 3.75, "transverse_sound_speed_km_per_s": 1.67, "mean_sound_speed_km_per_s": 1.88, "debye_temperature_K": 230, "minimum_lattice_thermal_conductivity_W_per_m_K": 0.66}, "measured": ["Measured: density 6.96 g/cm³ (grandreefite, single crystal, calculated from X-ray cell)."], "ground_state": {"method": "r²SCAN", "program": "dft", "energy_above_hull_meV_per_atom": 0, "magnetic_order": "none"}, "run_times": {"this_property": ["r²SCAN relaxation in a fixed cell for the elastic constants, 9 runs (18 atoms, 80 k-points): from 8 s (1 step) to 33 s (8 steps) on 16 vCPUs (AMD EPYC), summing to 3.2 min."]}}